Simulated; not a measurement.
{"series": "Permittivity and gap: anatase TiO₂ with 1 M for Ti and 1 P for Ti in 8 formula units, in the lowest arrangement found, stress-free", "what_changes": "M", "about": "These values are gathered from the members' own records, and the series may have further members that aren't given here. A pair of members is compared in the methods that have both. The methods disagree on it if two put it in opposite orders, each by more than any stated margin, and it's otherwise too close to tell if one is within that margin. Signs are counted likewise. A percentage is null where the mean size is within the margin. Agreement between methods doesn't show that they're right.", "quantities": [{"quantity": "1000 over the mean static permittivity", "methods_and_checks": ["DFT in VASP at 0 K, in small ordered cells, from structures that the learned potential PET-MAD proposed. Each functional has its own relaxations. A ferroelectric cell's permittivity is that of one frozen domain. So a dopant or strain that makes it more polar can lower it here, and yet raise it at room temperature, by bringing the Curie point nearer. No such permittivity has a check against measurements. Of the checks against measurements that bear on such cells, r²SCAN+rVV10 passed 1 and missed 3, as the members' records say. It missed the check of changes with doping and alloying. A doped cell is one arrangement in one shape of cell, either of which can decide the sign of a change."], "members": [{"member": "Al", "note": "By formal charges, its ions' shifts give a polarisation in µC/cm² of 20 in r²SCAN+rVV10, 18.7 in PBEsol and 19.4 in the LDA. Its own record lists a doubt.", "r²SCAN+rVV10": 33.0, "PBEsol": 31.8, "LDA": 35.7}, {"member": "Ga", "note": "As the cell repeats, its added Ga and P atoms form endless sheets of sites under 4 Å apart. By formal charges, its ions' shifts give a polarisation in µC/cm² of 12.9 in r²SCAN+rVV10, 12.9 in PBEsol and 13.3 in the LDA. Its own record lists a doubt.", "r²SCAN+rVV10": 34.1, "PBEsol": 33.2, "LDA": 34.7}, {"member": "In", "note": "As the cell repeats, its added In and P atoms form endless sheets of sites under 4 Å apart. By formal charges, its ions' shifts give a polarisation in µC/cm² of 14 in r²SCAN+rVV10, 13.8 in PBEsol and 14.5 in the LDA. Its own record lists a doubt.", "r²SCAN+rVV10": 33.0, "PBEsol": 30.4, "LDA": 37.9}, {"member": "La", "note": "By formal charges, its ions' shifts give a polarisation in µC/cm² of 62.8 in r²SCAN+rVV10, 66.2 in PBEsol and 63.2 in the LDA. The anatase cell ends in another form in PBEsol than in the LDA, so their values are for different structures, in which some distances differ by about 0.5 Å or more, even at one volume. Its own record lists a doubt.", "r²SCAN+rVV10": 35.7, "PBEsol": 42.5, "LDA": 39.0}, {"member": "Sc", "note": "As the cell repeats, its added Sc and P atoms form endless sheets of sites under 4 Å apart. By formal charges, its ions' shifts give a polarisation in µC/cm² of 13.3 in r²SCAN+rVV10, 13.1 in PBEsol and 13.9 in the LDA. Its own record lists a doubt.", "r²SCAN+rVV10": 33.9, "PBEsol": 32.0, "LDA": 38.2}, {"member": "Y", "note": "As the cell repeats, its added Y and P atoms form endless sheets of sites under 4 Å apart. By formal charges, its ions' shifts give a polarisation in µC/cm² of 6.3 in r²SCAN+rVV10, 6.2 in PBEsol and 4.3 in the LDA. Its own record lists a doubt.", "r²SCAN+rVV10": 39.6, "PBEsol": 38.1, "LDA": 41.4}], "agreement": {"margin": 0.5, "all methods": {"on_each_member's_sign": {"agree": 6, "disagree": 0}, "on_each_pair's_order": {"agree": 8, "disagree": 5, "too_close_to_tell": 2}}, "PBEsol against r²SCAN+rVV10": {"on_each_member's_sign": {"agree": 6, "disagree": 0}, "on_each_pair's_order": {"agree": 11, "disagree": 1, "too_close_to_tell": 3}, "mean_difference": -0.217, "mean_absolute_difference_as_percent_of_the_mean_size": 7.1, "mean_absolute_difference_in_changes_between_members_as_percent_of_their_mean_size": 121.8}, "LDA against r²SCAN+rVV10": {"on_each_member's_sign": {"agree": 6, "disagree": 0}, "on_each_pair's_order": {"agree": 10, "disagree": 2, "too_close_to_tell": 3}, "mean_difference": 2.93, "mean_absolute_difference_as_percent_of_the_mean_size": 8.4, "mean_absolute_difference_in_changes_between_members_as_percent_of_their_mean_size": 71.7}}}, {"quantity": "the permittivity between fields of ±1 MV/cm along the most polarisable axis", "methods_and_checks": ["DFT in VASP at 0 K, in small ordered cells, from structures that the learned potential PET-MAD proposed. Each functional has its own relaxations. Of the checks against measurements that bear on such cells, r²SCAN+rVV10 passed none and missed 1, as the members' records say. A doped cell is one arrangement in one shape of cell, either of which can decide the sign of a change."], "members": [{"member": "Al", "note": "Its own record lists a doubt.", "r²SCAN+rVV10": 41.4, "PBEsol": 41.8, "LDA": 35.4}, {"member": "Ga", "note": "As the cell repeats, its added Ga and P atoms form endless sheets of sites under 4 Å apart. Its own record lists a doubt.", "r²SCAN+rVV10": 34.8, "PBEsol": 37.8, "LDA": 31.4}, {"member": "In", "note": "As the cell repeats, its added In and P atoms form endless sheets of sites under 4 Å apart. Its own record lists a doubt.", "r²SCAN+rVV10": 40.9, "PBEsol": 45.3, "LDA": 34.0}, {"member": "La", "note": "The anatase cell ends in another form in PBEsol than in the LDA, so their values are for different structures, in which some distances differ by about 0.5 Å or more, even at one volume. Its own record lists a doubt.", "r²SCAN+rVV10": 37.8, "PBEsol": 27.2, "LDA": 31.2}, {"member": "Sc", "note": "As the cell repeats, its added Sc and P atoms form endless sheets of sites under 4 Å apart. Its own record lists a doubt.", "r²SCAN+rVV10": 36.8, "PBEsol": 39.1, "LDA": 31.2}, {"member": "Y", "note": "As the cell repeats, its added Y and P atoms form endless sheets of sites under 4 Å apart. Its own record lists a doubt.", "r²SCAN+rVV10": 35.2, "PBEsol": 36.0, "LDA": 32.2}], "agreement": {"margin": 1.1, "all methods": {"on_each_member's_sign": {"agree": 6, "disagree": 0}, "on_each_pair's_order": {"agree": 8, "disagree": 3, "too_close_to_tell": 4}}, "PBEsol against r²SCAN+rVV10": {"on_each_member's_sign": {"agree": 6, "disagree": 0}, "on_each_pair's_order": {"agree": 10, "disagree": 2, "too_close_to_tell": 3}, "mean_difference": 0.05, "mean_absolute_difference_as_percent_of_the_mean_size": 9.5, "mean_absolute_difference_in_changes_between_members_as_percent_of_their_mean_size": 165.0}, "LDA against r²SCAN+rVV10": {"on_each_member's_sign": {"agree": 6, "disagree": 0}, "on_each_pair's_order": {"agree": 8, "disagree": 0, "too_close_to_tell": 7}, "mean_difference": -5.25, "mean_absolute_difference_as_percent_of_the_mean_size": 13.9, "mean_absolute_difference_in_changes_between_members_as_percent_of_their_mean_size": 57.7}}}, {"quantity": "the gap, in eV", "methods_and_checks": ["DFT in VASP at 0 K, in small ordered cells, from structures that the learned potential PET-MAD proposed. Each functional has its own relaxations, but for the hybrids and any G₀W₀, which are on the r²SCAN+rVV10 structures. Of the checks against measurements that bear on such cells, HSE06 passed 1 and missed none, as the members' records say. A doped cell is one arrangement in one shape of cell, either of which can decide the sign of a change."], "members": [{"member": "Al", "note": "Its own record lists a doubt.", "r²SCAN+rVV10": 2.49, "PBEsol": 2.1, "LDA": 2.07, "HSE06": 3.62, "dielectric-dependent hybrid": 3.77}, {"member": "Ga", "note": "As the cell repeats, its added Ga and P atoms form endless sheets of sites under 4 Å apart. Its own record lists a doubt.", "r²SCAN+rVV10": 2.47, "PBEsol": 2.04, "LDA": 2.14, "HSE06": 3.61, "dielectric-dependent hybrid": 3.75}, {"member": "In", "note": "As the cell repeats, its added In and P atoms form endless sheets of sites under 4 Å apart. Its own record lists a doubt.", "r²SCAN+rVV10": 2.75, "PBEsol": 2.29, "LDA": 2.48, "HSE06": 3.9, "dielectric-dependent hybrid": 3.95}, {"member": "La", "note": "The anatase cell ends in another form in PBEsol than in the LDA, so their values are for different structures, in which some distances differ by about 0.5 Å or more, even at one volume. Its own record lists a doubt.", "r²SCAN+rVV10": 2.72, "PBEsol": 2.56, "LDA": 2.3, "HSE06": 3.87, "dielectric-dependent hybrid": 4.16}, {"member": "Sc", "note": "As the cell repeats, its added Sc and P atoms form endless sheets of sites under 4 Å apart. Its own record lists a doubt.", "r²SCAN+rVV10": 2.82, "PBEsol": 2.39, "LDA": 2.54, "HSE06": 3.97, "dielectric-dependent hybrid": 3.99}, {"member": "Y", "note": "As the cell repeats, its added Y and P atoms form endless sheets of sites under 4 Å apart. Its own record lists a doubt.", "r²SCAN+rVV10": 2.61, "PBEsol": 2.22, "LDA": 2.29, "HSE06": 3.79, "dielectric-dependent hybrid": 3.84}], "agreement": {"margin": 0.02, "all methods": {"on_each_member's_sign": {"agree": 6, "disagree": 0}, "on_each_pair's_order": {"agree": 11, "disagree": 3, "too_close_to_tell": 1}}, "PBEsol against r²SCAN+rVV10": {"on_each_member's_sign": {"agree": 6, "disagree": 0}, "on_each_pair's_order": {"agree": 12, "disagree": 2, "too_close_to_tell": 1}, "mean_difference": -0.377, "mean_absolute_difference_as_percent_of_the_mean_size": 14.2, "mean_absolute_difference_in_changes_between_members_as_percent_of_their_mean_size": 62.9}, "LDA against r²SCAN+rVV10": {"on_each_member's_sign": {"agree": 6, "disagree": 0}, "on_each_pair's_order": {"agree": 13, "disagree": 0, "too_close_to_tell": 2}, "mean_difference": -0.34, "mean_absolute_difference_as_percent_of_the_mean_size": 12.9, "mean_absolute_difference_in_changes_between_members_as_percent_of_their_mean_size": 44.7}, "HSE06 against r²SCAN+rVV10": {"on_each_member's_sign": {"agree": 6, "disagree": 0}, "on_each_pair's_order": {"agree": 14, "disagree": 0, "too_close_to_tell": 1}, "mean_difference": 1.15, "mean_absolute_difference_as_percent_of_the_mean_size": 43.5, "mean_absolute_difference_in_changes_between_members_as_percent_of_their_mean_size": 10.6}, "dielectric-dependent hybrid against r²SCAN+rVV10": {"on_each_member's_sign": {"agree": 6, "disagree": 0}, "on_each_pair's_order": {"agree": 12, "disagree": 2, "too_close_to_tell": 1}, "mean_difference": 1.27, "mean_absolute_difference_as_percent_of_the_mean_size": 47.9, "mean_absolute_difference_in_changes_between_members_as_percent_of_their_mean_size": 62.1}}}]}